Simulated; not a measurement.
{"material": "amorphous SiO₂/largely crystalline HfO₂ with an oxide layer of 50% Li and 50% Nb", "family": "dipole layers between amorphous silica and largely crystalline hafnia", "design": {"dopant": "Li", "codopant": "Nb", "share": 50}, "added_cations_1e14_per_cm2": {"Li": 3.63, "Nb": 3.63}, "method": "Learned potentials made this structure. NEP89 quenched the two films, and PET-MAD relaxed them, and then, with every mass set to 25 u, melted the middle of the stack at 5000 K, held it at 3200 K for 4.5 ps, cooled it to 1400 K in 9 ps and then to 100 K, and relaxed it. r²SCAN at 500 eV (PAW, Γ point, dipole correction) then relaxed it for up to 12 steps, towards 0.12 eV/Å. Atoms tagged 0 stayed where the potentials put them, and those tagged 2 moved as one body. The undoped stacks' and crystalline oxides' values were calculated beforehand in the DFT code, with the same PAW files. A threshold shift is the vacuum step of a blank, which is the same stack with a layer of HfO₂, less this stack's.", "check_against_measurements": "This method missed its check: for six elements, differences between mean shifts were 0.32 V off, where 0.25 was allowed and predicting no change gives 0.44. That supports a large change's direction, and not its size. The other quantities are unchecked. No measured shift was compared for Li. No measured shift was compared for Nb.", "limits": "There is no silicon channel, gate metal or fixed charge, and the layer was put at the interface by hand. The potentials have no explicit long-range electrostatics. PET-MAD's energies favour large dipoles more than r²SCAN's do, so it probably exaggerates differences between layers. The slab's free faces can set its gap. The melt's height is fixed by an assumed volume for each oxide, which the added thickness mostly repeats.", "note": "This is one small glass. Its step scatters from glass to glass by 0.6 to 1.2 V, depending on the layer, so only the mean of many is a prediction. A state's shares are as the DFT code divides it among the atoms, and another division would give other shares.", "zero_of_the_shifts": "The blank only adds HfO₂ to HfO₂, which should shift nothing, yet its vacuum step lies 0.26 ± 0.05 V from that of the stack with no layer, for an unknown cause. So the zero of these shifts is unsure by about that much, and those from the blank were mostly more negative than the measured ones.", "threshold_shift_of_all_cells_V": {"mean": -0.575, "standard_error": 0.079, "cells": 125, "mean_from_the_stack_with_no_layer": -0.315}, "r2SCAN": {"vacuum_step_hafnia_less_silica_eV": -0.721, "slab_gap_eV": 2.887, "highest_filled_state_shares": {"O": 0.94, "Si": 0.0, "Hf": 0.06, "Nb": 0.0, "Li": 0.0}, "lowest_empty_state_shares": {"O": 0.32, "Si": 0.0, "Hf": 0.03, "Nb": 0.64, "Li": 0.01}, "threshold_shift_V": -1.101, "largest_force_left_eV_per_angstrom": 0.098, "dopants": {"Li": {"effective_coordination_number": 3.39, "oxygen_bond_angstrom": 1.967, "share_of_its_oxygens_on_Si": 0.33, "share_of_its_oxygens_on_Hf": 0.42}, "Nb": {"effective_coordination_number": 4.31, "oxygen_bond_angstrom": 1.897, "share_of_its_oxygens_on_Si": 0.18, "share_of_its_oxygens_on_Hf": 0.53}}, "Si_O_Si_bridges": 46, "oxygens_on_one_Si": 5, "O_O_bonds": 0}, "structure_from_the_learned_potentials": {"cell_angstrom": [10.5, 10.5, 28.0], "elements": "O O Si O O O O O O Si Si Si Si O O Si O Si O O O Si Si O O Si O O Si O O O O Si O Si Si O O Si O O O O O O O O Si O O O Si O O O O Si Si Si Si O Si Si O O O O O Si O O Hf O O Hf O Hf Hf O O O Hf Hf O O Hf O Hf O Hf O O O Hf O Hf O O O O O Hf O O O O O O O O O O O O O O O O Hf O O Hf Hf O O O Hf O O Hf Hf O O O Hf O O Hf Hf O Hf Hf Hf Nb Nb O O O O Nb O Li O Nb O O O Li Li Li O O O", "tags": "11001001010010001110111011101010100111100110100101100101011000010011101021212121212121112222221211111221222211121111211111121122221122221221212211111111111111111111", "positions_angstrom": [[0.592, 2.719, 12.338], [4.4, 8.378, 9.646], [0.344, 5.976, 5.951], [9.718, 9.804, 5.139], [4.482, 1.922, 9.845], [4.152, 6.838, 7.637], [7.251, 0.693, 5.023], [9.686, 4.645, 10.921], [0.529, 8.757, 7.258], [6.869, 10.032, 11.143], [0.458, 9.596, 8.63], [3.5, 6.407, 6.21], [5.696, 5.062, 11.857], [6.832, 5.11, 6.501], [0.654, 3.058, 7.682], [5.507, 4.121, 6.369], [6.897, 10.247, 9.535], [9.537, 8.715, 10.994], [8.055, 5.604, 8.947], [6.113, 8.684, 7.643], [2.009, 2.424, 9.738], [5.358, 3.272, 9.452], [8.52, 5.714, 10.515], [4.323, 5.068, 5.754], [0.473, 9.036, 11.769], [1.951, 9.305, 11.091], [7.675, 7.301, 14.361], [5.189, 3.599, 7.877], [0.661, 2.094, 8.944], [5.562, 2.706, 5.497], [7.229, 5.528, 11.457], [8.28, 10.356, 7.227], [6.538, 0.945, 11.863], [6.818, 10.139, 7.91], [4.544, 0.043, 5.107], [3.117, 1.752, 10.673], [6.255, 6.642, 14.513], [5.75, 8.995, 11.676], [9.637, 9.283, 9.486], [5.759, 1.071, 5.66], [3.595, 9.379, 7.258], [4.81, 6.525, 11.72], [5.969, 3.399, 12.338], [9.48, 6.137, 6.88], [9.95, 2.23, 9.985], [8.721, 3.647, 7.231], [3.735, 7.748, 5.248], [1.705, 9.032, 9.519], [0.486, 8.895, 5.624], [6.875, 2.811, 9.919], [8.314, 9.508, 11.686], [1.92, 6.02, 6.428], [4.563, 8.34, 8.062], [8.495, 2.62, 12.078], [1.916, 9.595, 5.179], [4.974, 4.533, 10.39], [0.292, 7.362, 5.054], [4.572, 8.002, 11.194], [7.0, 2.467, 11.515], [8.717, 0.44, 5.755], [3.476, 9.358, 5.629], [0.119, 4.393, 5.472], [10.071, 3.192, 6.466], [9.859, 3.088, 11.365], [9.642, 1.796, 5.754], [0.574, 0.648, 8.254], [3.062, 8.35, 11.832], [2.59, 0.289, 11.155], [5.645, 5.351, 13.648], [8.234, 5.179, 7.368], [9.223, 7.136, 10.922], [5.866, 0.78, 7.257], [6.582, 6.066, 21.45], [8.466, 5.732, 17.332], [4.834, 7.179, 21.159], [6.756, 6.969, 17.689], [6.581, 4.693, 22.922], [6.649, 1.514, 16.935], [1.335, 3.402, 22.55], [3.036, 8.521, 18.994], [3.084, 4.693, 22.921], [6.731, 5.726, 19.228], [8.334, 8.652, 22.546], [1.587, 4.32, 18.998], [1.336, 9.907, 20.963], [1.641, 3.07, 17.158], [8.422, 4.506, 18.896], [3.024, 3.067, 19.325], [3.082, 6.066, 21.447], [3.083, 9.943, 22.922], [10.084, 0.819, 21.446], [10.083, 4.695, 22.923], [3.084, 2.252, 22.977], [6.584, 7.502, 22.975], [1.324, 9.646, 18.88], [1.335, 4.657, 20.966], [10.04, 7.038, 17.61], [10.009, 5.908, 19.339], [6.59, 10.142, 15.795], [4.936, 2.881, 17.325], [1.193, 0.43, 17.172], [8.332, 4.657, 20.967], [8.334, 3.402, 22.55], [2.792, 8.838, 15.081], [10.084, 2.254, 22.974], [3.083, 7.502, 22.972], [4.834, 1.931, 21.159], [10.084, 7.505, 22.974], [6.379, 2.6, 15.296], [10.394, 6.175, 15.489], [8.593, 0.512, 17.149], [8.332, 9.907, 20.962], [4.414, 0.179, 17.057], [10.107, 0.626, 19.273], [3.443, 5.404, 16.218], [3.07, 0.493, 19.264], [8.333, 7.182, 21.158], [6.109, 5.872, 15.999], [7.975, 2.835, 17.836], [3.006, 6.911, 17.551], [8.334, 8.246, 17.23], [6.493, 0.54, 18.968], [9.981, 1.961, 17.578], [6.583, 0.816, 21.449], [2.97, 5.887, 19.235], [1.307, 8.26, 17.151], [10.083, 9.945, 22.916], [1.335, 8.652, 22.546], [4.833, 9.904, 20.965], [1.335, 1.934, 21.159], [8.328, 9.739, 18.776], [4.977, 4.085, 15.639], [4.834, 4.655, 20.964], [6.584, 2.252, 22.975], [6.584, 9.943, 22.921], [4.834, 8.65, 22.548], [1.188, 5.657, 17.462], [8.333, 1.933, 21.158], [3.083, 0.816, 21.45], [3.224, 1.922, 17.798], [1.333, 7.182, 21.157], [4.825, 9.535, 18.836], [10.083, 6.067, 21.45], [4.834, 3.401, 22.548], [4.869, 9.592, 15.319], [0.788, 4.587, 15.793], [1.527, 0.91, 14.441], [3.649, 2.886, 14.678], [1.572, 4.279, 14.132], [5.127, 7.852, 14.431], [1.251, 9.771, 15.52], [4.52, 0.233, 14.054], [3.363, 7.545, 13.712], [9.986, 3.296, 15.923], [2.12, 2.512, 13.58], [6.616, 8.52, 19.074], [10.214, 3.372, 18.974], [3.286, 2.512, 12.096], [8.185, 9.01, 15.376], [5.372, 1.919, 13.661], [9.45, 7.123, 14.214], [10.237, 9.05, 14.93], [10.079, 8.579, 19.012], [4.854, 7.926, 17.305]]}, "structure_after_r2SCAN": {"cell_angstrom": [10.5, 10.5, 28.0], "elements": "O O Si O O O O O O Si Si Si Si O O Si O Si O O O Si Si O O Si O O Si O O O O Si O Si Si O O Si O O O O O O O O Si O O O Si O O O O Si Si Si Si O Si Si O O O O O Si O O Hf O O Hf O Hf Hf O O O Hf Hf O O Hf O Hf O Hf O O O Hf O Hf O O O O O Hf O O O O O O O O O O O O O O O O Hf O O Hf Hf O O O Hf O O Hf Hf O O O Hf O O Hf Hf O Hf Hf Hf Nb Nb O O O O Nb O Li O Nb O O O Li Li Li O O O", "tags": "11001001010010001110111011101010100111100110100101100101011000010011101021212121212121112222221211111221222211121111211111121122221122221221212211111111111111111111", "positions_angstrom": [[0.506, 2.885, 12.222], [4.354, 8.488, 9.627], [0.344, 5.976, 5.951], [9.718, 9.804, 5.139], [4.406, 1.989, 9.896], [4.152, 6.838, 7.637], [7.251, 0.693, 5.023], [9.61, 4.719, 10.796], [0.529, 8.757, 7.258], [6.817, 10.139, 11.141], [0.458, 9.596, 8.63], [3.5, 6.407, 6.21], [5.619, 5.194, 11.82], [6.832, 5.11, 6.501], [0.654, 3.058, 7.682], [5.507, 4.121, 6.369], [6.87, 10.301, 9.527], [9.476, 8.789, 10.97], [7.994, 5.679, 8.906], [6.113, 8.684, 7.643], [1.935, 2.498, 9.753], [5.29, 3.322, 9.468], [8.445, 5.805, 10.474], [4.323, 5.068, 5.754], [0.402, 9.118, 11.762], [1.886, 9.4, 11.102], [7.326, 7.742, 14.254], [5.189, 3.599, 7.877], [0.621, 2.098, 8.945], [5.562, 2.706, 5.497], [7.164, 5.624, 11.417], [8.28, 10.356, 7.227], [6.496, 1.048, 11.867], [6.818, 10.139, 7.91], [4.544, 0.043, 5.107], [3.031, 1.863, 10.727], [5.956, 6.986, 14.406], [5.674, 9.134, 11.675], [9.612, 9.307, 9.453], [5.759, 1.071, 5.66], [3.595, 9.379, 7.258], [4.766, 6.641, 11.58], [5.907, 3.55, 12.358], [9.48, 6.137, 6.88], [9.864, 2.244, 9.938], [8.721, 3.647, 7.231], [3.735, 7.748, 5.248], [1.686, 9.058, 9.54], [0.486, 8.895, 5.624], [6.807, 2.895, 9.947], [8.267, 9.598, 11.662], [1.92, 6.02, 6.428], [4.563, 8.34, 8.062], [8.429, 2.747, 12.066], [1.916, 9.595, 5.179], [4.894, 4.596, 10.377], [0.292, 7.362, 5.054], [4.51, 8.133, 11.182], [6.92, 2.582, 11.549], [8.717, 0.44, 5.755], [3.476, 9.358, 5.629], [0.119, 4.393, 5.472], [10.071, 3.192, 6.466], [9.753, 3.178, 11.268], [9.642, 1.796, 5.754], [0.574, 0.648, 8.254], [3.004, 8.462, 11.837], [2.487, 0.393, 11.175], [5.487, 5.602, 13.584], [8.234, 5.179, 7.368], [9.15, 7.216, 10.909], [5.866, 0.78, 7.257], [6.124, 6.494, 21.349], [8.055, 6.109, 17.25], [4.375, 7.608, 21.058], [6.337, 7.383, 17.605], [6.123, 5.121, 22.821], [6.23, 1.881, 16.898], [0.877, 3.83, 22.449], [2.598, 8.919, 18.912], [2.626, 5.122, 22.82], [6.292, 6.133, 19.126], [7.875, 9.081, 22.444], [1.121, 4.732, 18.885], [0.878, 10.336, 20.862], [1.149, 3.444, 17.028], [7.986, 4.902, 18.815], [2.555, 3.477, 19.193], [2.624, 6.494, 21.346], [2.624, 10.371, 22.821], [9.625, 1.248, 21.345], [9.625, 5.124, 22.821], [2.625, 2.68, 22.875], [6.125, 7.93, 22.874], [0.897, 10.035, 18.805], [0.876, 5.085, 20.865], [9.616, 7.415, 17.504], [9.608, 6.299, 19.229], [6.145, 10.483, 15.788], [4.517, 3.225, 17.256], [0.737, 0.789, 17.089], [7.873, 5.086, 20.866], [7.875, 3.83, 22.448], [2.41, 9.157, 15.0], [9.625, 2.682, 22.873], [2.624, 7.93, 22.871], [4.375, 2.359, 21.058], [9.625, 7.933, 22.872], [6.048, 2.97, 15.271], [9.909, 6.519, 15.34], [8.153, 0.881, 17.072], [7.873, 10.335, 20.861], [3.901, 0.521, 16.946], [9.648, 1.022, 19.191], [3.213, 5.812, 16.24], [2.615, 0.91, 19.163], [7.874, 7.61, 21.057], [5.809, 6.272, 15.906], [7.523, 3.202, 17.824], [2.589, 7.293, 17.454], [7.92, 8.633, 17.145], [6.026, 0.938, 18.884], [9.523, 2.336, 17.511], [6.125, 1.245, 21.348], [2.475, 6.302, 19.142], [0.888, 8.638, 17.051], [9.624, 10.374, 22.814], [0.876, 9.081, 22.445], [4.375, 10.332, 20.864], [0.876, 2.362, 21.058], [7.898, 10.117, 18.695], [4.686, 4.486, 15.631], [4.376, 5.083, 20.863], [6.126, 2.68, 22.874], [6.126, 10.372, 22.82], [4.376, 9.078, 22.447], [0.759, 6.012, 17.275], [7.875, 2.361, 21.057], [2.625, 1.245, 21.349], [2.759, 2.324, 17.68], [0.875, 7.61, 21.056], [4.375, 9.933, 18.746], [9.624, 6.496, 21.349], [4.376, 3.829, 22.447], [4.461, 9.91, 15.245], [0.203, 4.887, 15.669], [1.282, 1.254, 14.456], [3.382, 3.344, 14.612], [1.15, 4.505, 14.119], [4.765, 8.146, 14.334], [0.873, 10.106, 15.472], [4.161, 0.579, 13.986], [3.002, 7.812, 13.726], [9.411, 3.601, 15.819], [1.902, 2.792, 13.558], [6.184, 8.928, 18.988], [9.766, 3.771, 18.877], [3.157, 2.667, 12.123], [7.783, 9.465, 15.326], [5.065, 2.286, 13.676], [9.106, 7.652, 14.116], [9.856, 9.457, 14.826], [9.653, 8.968, 18.91], [4.432, 8.322, 17.223]]}, "run_times": ["melt and quench of 2 cells with the learned potential PET-MAD, 64 runs (164 atoms): 2,127 to 5,883 s each on 4 vCPUs (AMD EPYC, Intel Xeon).", "r²SCAN relaxation, 125 runs (164 atoms): 100 to 627 s each on 16 vCPUs (AMD EPYC, Intel Xeon).", "HSE06 single point, 4 runs (164 atoms): 667 to 823 s each on 16 vCPUs (AMD EPYC, Intel Xeon)."]}